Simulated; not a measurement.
{"formula": "CH6N6O", "space_group": "P2_1/c", "property": "refractive index and optical absorption", "method": {"name": "r²SCAN+rVV10 by independent particles, moved to HSE06's gap, without excitons, local fields, phonons or spin–orbit coupling", "program": "dft", "known_error": "In our tests on three crystals of molecules or rare-gas atoms the refractive index was 6 to 9% too high, partly because their relaxed cells are denser than the measured ones."}, "notes": ["Local fields, which are strong in a molecule or a molecular ion, would lower the index most along its bonds, and can halve the birefringence, though they hardly changed a carbonate's.", "The onsets rest on HSE06's gap, which is too narrow in such crystals, and leave out excitons, which lower a real edge and so take back much of that error, or reverse it. In our two tests, that gap lay 0.3 and 0.4 eV above the measured edge of absorption.", "Coordinates of k are in the reciprocal axes of the conventional cell.", "The remaining notes are on the crystal's structure and ground state.", "In a crystal of molecules, the gap in r²SCAN+rVV10 was typically 35 to 45% narrower than by G₀W₀ in our tests."], "structure": {"cell": {"a": 10.523, "b": 6.594, "c": 6.577, "beta": 102}, "sites": [["C", "4e", 0.2014, 0.2099, 0.3234], ["H", "4e", 0.0303, 0.7381, 0.0916], ["H", "4e", 0.1151, 0.6226, 0.443], ["H", "4e", 0.1192, 0.6186, 0.9482], ["H", "4e", 0.1937, 0.7382, 0.6534], ["H", "4e", 0.4092, 0.598, 0.7224], ["H", "4e", 0.4008, 0.6252, 0.9677], ["O", "4e", 0.0976, 0.1107, 0.3091], ["N", "4e", 0.1141, 0.7501, 0.0335], ["N", "4e", 0.2193, 0.0878, 0.8324], ["N", "4e", 0.3224, 0.1281, 0.3347], ["N", "4e", 0.3506, 0.5764, 0.8264], ["N", "4e", 0.3479, 0.054, 0.8473], ["N", "4e", 0.4115, 0.2213, 0.8498]], "relaxed_in": "r²SCAN+rVV10", "starting_structure": "a measured one from the Crystallography Open Database"}, "values": {"refractive_index_at_long_wavelengths": 1.7, "electronic_permittivity": 2.88, "refractive_index_at_589_nm": 1.72, "refractive_index_at_589_nm_by_polarisation": {"nearly perpendicular to the ab plane": 1.52, "along b": 1.8, "at 3° from a": 1.82}, "birefringence_at_long_wavelengths": 0.275, "birefringence_at_589_nm": 0.297, "abbe_number": 41, "onset_of_direct_absorption_at_1_per_μm_eV": 5.45, "onset_above_band_gap_eV": 0.12, "onset_of_direct_absorption_at_10_per_μm_eV": 5.45, "direct_absorption_at_589_nm_per_μm": 0, "efficiency_of_an_ideal_solar_cell_0.5_μm_thick_by_direct_absorption_percent": 0.0}, "ground_state": {"method": "r²SCAN+rVV10", "program": "dft", "energy_above_hull_meV_per_atom": 215, "magnetic_order": "none"}, "notes_on_the_results": {"notes": ["Every transition is moved up by 1.07 eV, which makes the least direct gap 5.45 eV, as in HSE06. The band gap in HSE06 is 5.33 eV, and without phonons nothing is absorbed between the two.", "The transition across r²SCAN+rVV10's least direct gap, at the zone-boundary point k = (0.5, 0, 0), is weak: its Kane energy 2|p|²/m is 0.28 eV, as a mean over polarisations. The first transition at that point whose mean Kane energy is 1 eV or more lies 0.26 eV higher. But absorption is strong just above that gap, so the transition across the least direct gap doesn't describe the edge.", "Up to 12 eV, the mean ε₂, smoothed by 0.1 eV, has peaks of 2.6 at 5.6 eV, 5.7 at 7.7 eV and 2.4 at 9.4 eV.", "The remaining notes are on the crystal's structure and ground state.", "Its volume ends 6% smaller than in the measured structure from which it began. The calculation leaves out thermal and zero-point expansion."]}, "run_times": {"this_property": ["HSE06 single point with band energies (56 atoms, 12 k-points, bands at 7 k-points): 24 s on 16 vCPUs (AMD EPYC).", "r²SCAN+rVV10 single point with independent-particle optics (56 atoms, 36 k-points, 212 bands, k·p interpolation between the k-points): 32 s on 16 vCPUs (AMD EPYC).", "r²SCAN+rVV10 single point with independent-particle optics (56 atoms, 36 k-points, 1 k-point for the optics, 79 empty bands): 22 s on 16 vCPUs (AMD EPYC).", "Together these used 21 vCPU-minutes."]}}